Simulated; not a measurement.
{"formula": "VSbS4", "space_group": "C2/m", "property": "electric field gradients and quadrupole couplings", "method": {"name": "r²SCAN+rVV10", "program": "dft", "known_error": "In our tests on 74 crystals, none a known magnet or with a U, 83 quadrupole couplings lay typically 10% from the measured ones, but small ones can be far off, and in four salts with nearly degenerate d orbitals Fe's Mössbauer splittings were mostly 1.6 to 3 times too large."}, "notes": ["The gradients are for atoms at rest. Vzz is the tensor's principal value of largest size. A coupling is the size of eQVzz/h, for the isotope's tabulated quadrupole moment Q (Stone, IAEA, INDC(NDS)-0833, 2021). A site's number counts its element's sites in the structure's order.", "Spin–orbit coupling is left out, which can move the gradients at and beside Sb. In our tests it moved some heavy elements' by next to nothing, and Bi's in Bi₂Se₃ by over half.", "The gradients are those of the magnetic state, whose order, uneven filling of the orbitals or slight distortion can give a site a gradient or an asymmetry that the structure's symmetry forbids. Where it makes a site's atoms differ, the largest is given. An NQR line leaves out the hyperfine field of that order, which would split it.", "The remaining notes are on the crystal's structure and ground state.", "Without a U, the gap in r²SCAN+rVV10 of a compound with moments on an open d shell can be several times too narrow.", "r²SCAN+rVV10 can choose the wrong magnetic order, or give one to a crystal that really has none."], "structure": {"cell": {"a": 13.086, "b": 3.503, "c": 6.252, "beta": 117.8}, "sites": [["V", "2a", 0, 0, 0], ["Sb", "2d", 0, 0.5, 0.5], ["S", "4i", 0.1236, 0, 0.8055], ["S", "4i", 0.3832, 0, 0.7258]], "relaxed_in": "r²SCAN+rVV10", "starting_structure": "a calculated one from the Alexandria database"}, "values": {"sites": {"V": {"Vzz_1e21_V_per_m2": -7.29, "asymmetry": 0.36, "isotope": "51V", "quadrupole_coupling_size_MHz": 9.17, "highest_NQR_line_MHz": 1.94}, "Sb": {"Vzz_1e21_V_per_m2": -3.37, "asymmetry": 0.61, "Vzz_axis": "towards a neighbouring S", "isotope": "121Sb", "quadrupole_coupling_size_MHz": 44.3, "highest_NQR_line_MHz": 12.5}, "S1": {"Vzz_1e21_V_per_m2": -10.3, "asymmetry": 0.05, "isotope": "33S", "quadrupole_coupling_size_MHz": 17.4, "highest_NQR_line_MHz": 8.68}, "S2": {"Vzz_1e21_V_per_m2": 9.59, "asymmetry": 0.28, "isotope": "33S", "quadrupole_coupling_size_MHz": 16.1, "highest_NQR_line_MHz": 8.15}}}, "ground_state": {"method": "r²SCAN+rVV10", "program": "dft", "energy_above_hull_meV_per_atom": 23, "magnetic_order": "antiferromagnetic"}, "notes_on_the_results": {"notes": ["By Löwdin's projections, Sb's p orbital along the axis of Vzz holds 0.82 electrons, and the two across it 0.81 each on average. These counts move charge from anions to cations, so they compare only between sites with like neighbours, and to about 0.03 electron. In our tests an imbalance of under 0.2 electron followed the gradient poorly."]}, "run_times": {"this_property": ["r²SCAN+rVV10 single point with electric field gradients (12 atoms, 180 k-points, spin-polarised): 23 s on 16 vCPUs (Intel Xeon).", "r²SCAN+rVV10 single point (12 atoms, 180 k-points, spin-polarised): 38 s on 16 vCPUs (AMD EPYC).", "Together these used 16 vCPU-minutes."]}}